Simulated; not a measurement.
{"formula": "Sr3Fe3N5", "space_group": "P-1", "property": "relaxed structure and formation energy", "method": {"name": "r²SCAN", "program": "dft", "known_error": "On compounds other than oxides and halides in our tests, it missed measured formation enthalpies by 0.06 eV per atom and volumes by 1.6% on average. Its competing phases and elements may have used any of our builds. Put on one zero, their energies agreed within 0.13 meV per atom in nine of ten, but about one magnetic run in fifty ended in another state."}, "notes": ["A learned potential took the relaxation's first steps, and DFT finished it. No distortion of lower symmetry was looked for, except any that an order of spins or orbitals brings, so the crystal may be unstable against one.", "The hull is built from a list of measured and predicted phases of these elements, in the same method. Most of those were relaxed by a learned potential and then loosely by DFT, which in a few left the potential's cell as it was.", "In our tests the cohesive energies of 22 transition metals missed by 0.4 eV per atom on average, and a compound carries its elements' errors in proportion.", "A label such as Sr1 counts that element's sites, in the structure's order.", "Our list of phases has no other structure of this formula, so none was compared.", "r²SCAN can choose the wrong magnetic order, or give one to a crystal that really has none."], "caution": "Some of these results are doubtful; see the notes after them.", "values": {"formation_energy_eV_per_atom": -0.65, "energy_above_hull_meV_per_atom": 0, "cohesive_energy_eV_per_atom": 4.59, "band_gap_eV": 0.89, "gap_is_direct": true, "least_direct_gap_eV": 0.89, "density_g_per_cm3": 5.11, "volume_Å3_per_atom": 14.79, "magnetic_order": "antiferromagnetic", "kind_of_order_is_decided_in_this_method": true, "net_moment_μB_per_formula_unit": 0.0, "dimensions_of_bonding": 3, "is_polar": false, "nearest_neighbours_Å": {"Fe–N": 1.87, "Sr–N": 2.49}, "neighbours": {"Sr1": "6 N (5 at 2.49 to 2.73 and 1 at 3.34 Å), 4 Fe at 3.15 to 3.27 Å and 1 Sr at 3.32 Å [1 more N at 3.68 Å]", "Sr2": "8 N (5 at 2.63 to 2.74 and 3 at 3.18 to 3.27 Å) and 5 Fe at 2.95 to 3.27 Å", "Sr3": "7 N at 2.51 to 3.32 Å, 6 Fe at 3.09 to 3.40 Å and 1 Sr at 3.32 Å", "Fe1": "4 N at 1.88 to 2.01 Å and 2 Fe at 2.46 and 2.51 Å [FeN₄ tetrahedron, angles 101 to 118°]", "Fe2": "4 N (1 at 1.87, 1 at 1.94 and 2 at 2.01 Å) and 1 Fe at 2.51 Å [FeN₄ tetrahedron, angles 96 to 114°]", "Fe3": "4 N at 1.88 to 1.97 Å and 1 Fe at 2.49 Å [FeN₄ tetrahedron, angles 100 to 119°]", "N1": "3 Fe (1 at 1.94 and 2 at 2.01 Å) and 3 Sr (1 at 2.61, 1 at 2.69 and 1 at 2.73 Å)", "N2": "2 Fe at 1.92 and 1.94 Å (80° apart) and 4 Sr at 2.49 to 2.68 Å", "N3": "2 Fe at 1.91 and 1.94 Å (81° apart) and 5 Sr (3 at 2.51 to 2.86 and 2 at 3.27 to 3.32 Å)", "N4": "2 Fe at 1.87 and 1.88 Å (142° apart) and 5 Sr (2 at 2.68 to 2.69 and 3 at 3.12 to 3.34 Å)", "N5": "3 Fe (1 at 1.88, 1 at 1.97 and 1 at 2.01 Å) and 4 Sr at 2.61 to 3.24 Å"}, "lowest_mixture_of_other_formulas": [{"formula": "SrFeN2", "space_group": "P2_1/c", "share_of_atoms": 0.509, "formation_energy_eV_per_atom": -0.562, "structure_is_by_analogy": true}, {"formula": "Sr3Fe2N4", "space_group": "C2/c", "share_of_atoms": 0.436, "formation_energy_eV_per_atom": -0.672, "structure_is_from": "the Materials Project"}, {"formula": "Fe8N", "space_group": "I4/mmm", "share_of_atoms": 0.054, "formation_energy_eV_per_atom": -0.06, "structure_is_from": "the Materials Project"}], "energy_above_that_mixture_meV_per_atom": -67}, "structure": {"cell": {"a": 5.724, "b": 7.235, "c": 8.735, "alpha": 108.83, "beta": 104.74, "gamma": 94.99}, "sites": [["Sr", "2i", 0.1593, 0.179, 0.2074], ["Sr", "2i", 0.1667, 0.3665, 0.8774], ["Sr", "2i", 0.3041, 0.9153, 0.6092], ["Fe", "2i", 0.1887, 0.4586, 0.575], ["Fe", "2i", 0.4077, 0.6237, 0.2972], ["Fe", "2i", 0.411, 0.8269, 0.9779], ["N", "2i", 0.1273, 0.5598, 0.3819], ["N", "2i", 0.2584, 0.0301, 0.9119], ["N", "2i", 0.3042, 0.2124, 0.521], ["N", "2i", 0.2997, 0.7251, 0.1246], ["N", "2i", 0.4342, 0.6136, 0.7778]], "relaxed_in": "r²SCAN", "before_relaxation": {"source": "a calculated one from the Materials Project", "space_group": "P-1", "cell": {"a": 5.725, "b": 7.182, "c": 8.68, "alpha": 108.62, "beta": 104.61, "gamma": 95.7}, "sites": [["Sr", "2i", 0.161, 0.1715, 0.2072], ["Sr", "2i", 0.1682, 0.3667, 0.8789], ["Sr", "2i", 0.3053, 0.9178, 0.6105], ["Fe", "2i", 0.1898, 0.4596, 0.5734], ["Fe", "2i", 0.4047, 0.6184, 0.2955], ["Fe", "2i", 0.4097, 0.8271, 0.9761], ["N", "2i", 0.1243, 0.5481, 0.3829], ["N", "2i", 0.2576, 0.0335, 0.9113], ["N", "2i", 0.2958, 0.2144, 0.5212], ["N", "2i", 0.3077, 0.7311, 0.1301], ["N", "2i", 0.4319, 0.616, 0.7804]]}}, "notes_on_the_results": {"notes": ["Through its 6 N, Sr1 shares a face with 1 Sr, edges with 4 Sr and 4 Fe, and corners with 8 Sr (Sr–N–Sr 98 to 171°) and 6 Fe. Through its 8 N, Sr2 shares faces with 2 Sr and 3 Fe, edges with 4 Sr and 3 Fe, and corners with 12 Sr and 4 Fe. Through its 7 N, Sr3 shares faces with 2 Sr, edges with 4 Sr and 6 Fe, and corners with 10 Sr and 4 Fe. Through its 4 N, Fe1 shares a face with 1 Sr, edges with 3 Sr and 2 Fe, and corners with 6 Sr and 3 Fe (Fe–N–Fe 119 to 163°). Through its 4 N, Fe2 shares a face with 1 Sr, edges with 5 Sr and 1 Fe, and corners with 4 Sr and 4 Fe (Fe–N–Fe 119 to 163°). Through its 4 N, Fe3 shares a face with 1 Sr, edges with 5 Sr and 1 Fe, and corners with 4 Sr and 3 Fe (Fe–N–Fe 130 to 144°).", "The formation energy is relative to fcc Sr (ferromagnetic in r²SCAN, unlike the real metal; the moments lower that metal by about 8 meV per Sr atom), ferromagnetic bcc Fe and N₂ molecules.", "The band gap is direct, at the zone-boundary point k = (0.5, 0.5, −0.5). The conduction bands are as low at a point near k = (0.35, −0.46, 0.33), to within 0.01 eV. Here k is in the reciprocal axes of the conventional cell.", "Without a U, the gap in r²SCAN of a compound with moments on an open d shell can be several times too narrow."]}, "run_times": {"relaxation_and_ground_state": ["The learned potential PET-OMat, first guess at the structure, which DFT may not use (22 atoms): 11 s on 4 vCPUs (Intel Xeon).", "r²SCAN single point, 86 runs: from 10 s (22 atoms, 36 k-points, spin-polarised) to 90 s (22 atoms, 175 k-points, spin-polarised, light settings) on 16 vCPUs (AMD EPYC), summing to 72 min.", "r²SCAN relaxation, 14 runs (spin-polarised): from 31 s (44 atoms, 32 k-points, 2 steps) to 2.2 min (44 atoms, 36 k-points, 8 steps) on 16 vCPUs (AMD EPYC), summing to 18 min.", "r²SCAN single point with band energies, 2 runs (22 atoms, 140 k-points, spin-polarised): 69 s (bands at 22 k-points) and 2.1 min (bands at 198 k-points) on 16 vCPUs (AMD EPYC).", "Together these used 25 vCPU-hours."]}}